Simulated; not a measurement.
{"fragment": "CH3C(CH3)NC(CH3)NCH(CH2)CH2", "formula": "C8H14N2", "face": "NiAl(100)", "about": "Part of a network of reactions for the thermal atomic layer deposition of NiAl on itself. The slab was cut from the crystal at rev-vdW-DF2's lattice (a = 2.881 Å), and is 8.6 Å thick, with its lowest 57% of atoms held and Al outermost. In rev-vdW-DF2 its surface energy is 26% above that of the lowest face that was tried, (110), at chemical potentials midway between those of the film's equilibria with its two neighbouring solids. In rev-vdW-DF2's tests of this slab with Cl, CO and an adatom, a finer k-mesh than the energies' moved an energy of adsorption by up to 0.02 eV (1.4%), a wider cell (where the site was the same) by 0.007 eV (0.4%), and more held layers by 0.03 eV (1.9%), where the percentages are of those energies' mean size.", "method": "Plane-wave PAW DFT. rev-vdW-DF2 made the structures and vibrations, from starts that learned potentials proposed, and r²SCAN+rVV10, optB88-vdW and RPBE are single points on those structures. optB88-vdW is close kin to rev-vdW-DF2, so their agreement shows little, and RPBE has no dispersion, so it binds large fragments too weakly. A star marks what is adsorbed. Each fragment is alone in its cell on a clean face, where a film that grows is crowded and rough. Energies are electronic, with no zero-point energy unless they say so. The slab is Al72Ni54, with its lowest 72 atoms held, in a cell of 1.49 nm² by 27.5 Å, with a dipole correction. Its k-mesh is 2×2 shifted for structures and 3×3 shifted for energies, which are extrapolated from a Gaussian smearing of 0.2 eV. Each energy had a search for lower electronic states. rev-vdW-DF2's also tested for a magnet, and the other methods have spin only where it found one. Free molecules and solids were relaxed in rev-vdW-DF2 too, in cells and meshes of their own, and each method has one cutoff for them and the slab. Atoms count as bonded within 1.22 times the sum of their covalent radii plus 0.1 Å, and hollows of different stacking aren't told apart. Wavenumbers are with the slab held still, so by the reduced mass the stretch of a bond to one of its atoms is too low, by up to about half where that atom is much the lighter.", "search": "The learned potential PET-MAD relaxed 112 starts, which were made by docking it at random sites. It then tried 96 changes to the lowest. Another learned potential relaxed 144 more starts. DFT relaxed 3 of the proposed structures.", "known_errors": ["Against 9 binding energies of H, O and small molecules on Ru, Rh and Ir, derived from measurements, the mean absolute error was 0.33 eV (29% of the mean size) in rev-vdW-DF2, 0.49 (43%) in r²SCAN+rVV10, 0.33 (29%) in optB88-vdW and 0.29 (25%) in RPBE. In rev-vdW-DF2, all of them were too strong. RPBE's error is mostly that of NH₃ and two alkanes, which it binds too weakly or not at all. In rev-vdW-DF2, 7 differences between them of over 0.2 eV (0.61 on average) were 25% off, and 100% had the right sign. So rev-vdW-DF2 missed our pass mark (0.2 eV and 25%, with differences under 50% off and 85% right in sign). Trends between faces are barely tested. No measured case had a halogen, a precursor or a large ligand, or was on Mo or a compound.", "A random 75 early fragments were searched again, about three times as hard and from another seed. In rev-vdW-DF2 that found a state over 0.1 eV lower (3% of a mean formation energy) in 6 of them, by at most 0.8 eV. The larger ones among them had had about 50 to 65 starts on PET-MAD, where later ones have 112."], "first_starts_that_became_something_else_on_PET-MAD": {"CH3C(CH3)NC(CH3)N* + CH2CHCH2*": 8, "cyclo[C(CH3)N(C(CH3)2)CH2CH(CH2)N]*": 5, "cyclo[CH(NC(CH3)(NC(CH3)2))CH2CH2]*": 5, "CH3C(CH3)NC(CH3)NC(CH2)CH2* + H*": 4, "others": 6}, "formation_energy_eV": {"reaction": "8 CH4(g) + 2 NH3(g) → CH3C(CH3)NC(CH3)NCH(CH2)CH2* + 12 H2(g)", "rev-vdW-DF2": 4.25, "r²SCAN+rVV10": 5.03, "optB88-vdW": 3.96, "RPBE": 7.66, "range": "3.70 eV, 71% of their mean size (1.07 eV without RPBE)", "signs": "agree"}, "in_rev-vdW-DF2": {"bonded": "C to 1 Al (×3); N to 1 Al (×2)", "bonds_to_the_slab_Å": {"C1–Al(s)": [2.04], "C6–Al(s)": [2.04], "N9–Al(s)": [1.92], "N15–Al(s)": [1.93], "C16–Al(s)": [2.1]}, "own_bonds_Å": {"C1–C4": 1.55, "C4–C6": 1.55, "C4–N9": 1.48, "N9–C10": 1.33, "C10–C11": 1.51, "C10–N15": 1.36, "N15–C16": 1.51, "C16–C17": 1.53, "C16–C21": 1.52}, "bader_charge_e": -3.05, "bader_charges_e": {"C1": -0.64, "C4": 0.34, "C6": -0.64, "N9": -1.39, "C10": 1.0, "C11": 0.02, "N15": -1.36, "C16": -0.25, "C17": 0.01, "C21": 0.01}, "work_function_eV": {"clean": 4.24, "with_it": 3.68}, "largest_move_of_a_slab_atom_Å": 0.2, "poses_and_their_eV_above_it_on_the_structures_mesh": [["C to 1 Al (×3); N to 1 Al (×2)", 0.0], ["C to 1 Al (×3); N to 1 Al (×2)", 0.24]], "structure_Å": "C1 0.00 0.00 2.09; H2 1.02 0.05 2.52; H3 -0.59 0.77 2.63; C4 -0.60 -1.38 2.45; H5 -0.73 -1.39 3.55; C6 0.23 -2.63 2.07; H7 -0.13 -3.48 2.68; H8 1.29 -2.48 2.36; N9 -1.93 -1.53 1.84; C10 -3.00 -1.97 2.49; C11 -3.00 -2.05 4.00; H12 -2.26 -2.80 4.32; H13 -3.98 -2.39 4.36; H14 -2.74 -1.10 4.48; N15 -4.08 -2.38 1.78; C16 -5.43 -1.77 2.09; C17 -5.35 -0.46 2.89; H18 -6.31 0.08 2.81; H19 -5.15 -0.60 3.96; H20 -4.57 0.23 2.49; C21 -6.36 -2.74 2.82; H22 -7.38 -2.34 2.87; H23 -6.02 -2.92 3.86; H24 -6.40 -3.72 2.32; Al(s) 0.11 0.63 0.15; Al(s) 0.12 -3.23 0.12; Al(s) -1.99 -1.26 -0.07; Al(s) -3.95 -3.24 0.06; Al(s) -6.00 -1.28 0.13"}, "run_times": ["a search for a fragment's poses with the learned potential PET-MAD (150 atoms): 1,595 s on 16 vCPUs (AMD EPYC).", "relaxations with a learned potential, and not DFT (150 atoms): 15 s on one shared H100.", "rev-vdW-DF2 relaxation of a slab, 4 runs (126 to 150 atoms): 69 to 780 s each on 16 vCPUs (Intel Xeon).", "rev-vdW-DF2 single point on a slab, with a search for lower electronic states, 3 runs (126 to 150 atoms): 41 to 1,290 s each on 16 vCPUs (AMD EPYC).", "r²SCAN+rVV10 single point on a slab, with a search for lower electronic states, 2 runs (126 to 150 atoms): 311 to 541 s each on 16 vCPUs (AMD EPYC, Intel Xeon).", "optB88-vdW single point on a slab, with a search for lower electronic states, 2 runs (126 to 150 atoms): 118 to 259 s each on 16 vCPUs (AMD EPYC, Intel Xeon).", "RPBE single point on a slab, with a search for lower electronic states, 2 runs (126 to 150 atoms): 73 to 196 s each on 16 vCPUs (AMD EPYC, Intel Xeon).", "rev-vdW-DF2 force constants of an adsorbate by finite differences in the DFT code, 4 runs (150 atoms): 1,351 to 1,532 s each on 16 vCPUs (AMD EPYC)."]}